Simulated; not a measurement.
{"formula": "Pr2ZrSe5", "space_group": "Pnma", "property": "band gap", "method": {"name": "HSE06, without phonons or spin–orbit coupling", "program": "our DFT code", "known_error": "In our tests on six semiconductors with 4f electrons in the core, HSE06's gap was narrower than the measured one, mostly an edge of absorption, by 0.35 eV on average and by up to 0.6."}, "notes": ["Real 4f levels can lie within the gap, and absorb light below it.", "The remaining notes are on the crystal's structure and ground state.", "Pr is calculated as trivalent, with its 4f electrons held in the core, so their moment and levels are left out. Its PAW file is pslibrary's, regenerated with an added f projector that was set by agreement with VASP."], "structure": {"cell": {"a": 12.275, "b": 8.377, "c": 7.776}, "sites": [["Pr", "8d", 0.1771, 0.0024, 0.0338], ["Zr", "4c", 0.4926, 0.25, 0.077], ["Se", "4c", 0.2062, 0.25, 0.321], ["Se", "4c", 0.3176, 0.25, 0.8412], ["Se", "4c", 0.4953, 0.25, 0.4441], ["Se", "8d", 0.0859, 0.0364, 0.6647]], "relaxed_in": "r²SCAN", "starting_structure": "a calculated one from the Materials Project"}, "values": {"band_gap_eV": 1.38, "gap_type": "direct", "valence_top_at": "Γ", "conduction_bottom_at": "Γ", "least_direct_gap_eV": 1.38}, "ground_state": {"method": "r²SCAN", "program": "our DFT code", "energy_above_hull_meV_per_atom": 0, "band_gap_eV": 1.04, "magnetic_order_without_4f_moments": "none"}, "run_times": {"this_property": ["Our DFT code, HSE06 single point with band energies (32 atoms, 12 k-points, bands at 2 k-points): 5.6 min on 32 vCPUs (AMD EPYC)."]}}